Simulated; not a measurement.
{"formula": "MgCdS2", "space_group": "P-4m2", "property": "band gap under pressure", "method": {"name": "r²SCAN, from cells of slightly less and more volume with the shape and atoms relaxed, at 0 K", "program": "dft", "known_error": "In our tests of r²SCAN on nine mostly stiff crystals without moments, the gap's dE/d ln V was on average 1.0 eV from the measured one and its dE/dP 7 meV per GPa, though a soft crystal's error per GPa can be many times that."}, "notes": ["The remaining notes are on the crystal's structure and ground state.", "The gap in r²SCAN is typically 20 to 30% too narrow, by our tests."], "structure": {"cell": {"a": 4.084, "c": 11.513}, "sites": [["Mg", "2g", 0, 0.5, 0.1194], ["Cd", "2g", 0, 0.5, 0.6309], ["S", "1a", 0, 0, 0], ["S", "1d", 0, 0, 0.5], ["S", "2f", 0.5, 0.5, 0.2376]], "relaxed_in": "r²SCAN", "starting_structure": "a calculated one from the Alexandria database"}, "values": {"gap_slope_with_pressure_meV_per_GPa": 51.9, "gap_slope_with_log_volume_eV": -3.12, "least_direct_gap_slope_with_log_volume_eV": -3.12, "hydrostatic_bulk_modulus_GPa": 60.0}, "ground_state": {"method": "r²SCAN", "program": "dft", "energy_above_hull_meV_per_atom": 19, "band_gap_eV": 2.48, "magnetic_order": "none"}, "notes_on_the_results": {"notes": ["With 2% less and more volume (steps of 0.02 in ln V), and the shape and atoms relaxed, the pressure changes by +1.25 and −1.15 GPa, which is a bulk modulus of 60.0 GPa. Each 1% of volume changes a by 0.33% and c by 0.35%.", "The r²SCAN gap changes by +62 meV when squeezed and by −62 meV when stretched, so dE/d ln V is −3.12 eV and dE/dP is 51.9 meV per GPa.", "The gap stays direct, so the least direct gap has nearly the same slope."]}, "run_times": {"this_property": ["r²SCAN relaxation in a fixed cell, 5 runs (8 atoms, 196 k-points): from 17 s (1 step) to 27 s (4 steps) on 4 vCPUs (AMD EPYC), summing to 1.8 min.", "r²SCAN single point with band energies, 3 runs (8 atoms, 50 k-points, bands at 30 k-points): 10 to 11 s each on 4 vCPUs (AMD EPYC), summing to 31 s.", "Together these used 9.2 vCPU-minutes."]}}